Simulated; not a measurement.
{"material": "amorphous SiO₂/largely crystalline HfO₂ with an oxide layer of 75% B and 25% Ag", "family": "dipole layers between amorphous silica and largely crystalline hafnia", "design": {"dopant": "Ag", "codopant": "B", "share": 75}, "added_cations_1e14_per_cm2": {"Ag": 1.81, "B": 5.44}, "method": "Learned potentials made this structure. NEP89 quenched the two films, and PET-MAD relaxed them, and then, with every mass set to 25 u, melted the middle of the stack at 5000 K, held it at 3200 K for 4.5 ps, cooled it to 1400 K in 9 ps and then to 100 K, and relaxed it. r²SCAN at 500 eV (PAW, Γ point, dipole correction) then relaxed it for up to 12 steps, towards 0.12 eV/Å. Atoms tagged 0 stayed where the potentials put them, and those tagged 2 moved as one body. The undoped stacks' and crystalline oxides' values were calculated beforehand in the DFT code, with the same PAW files. A threshold shift is the vacuum step of a blank, which is the same stack with a layer of HfO₂, less this stack's.", "check_against_measurements": "This method missed its check: for six elements, differences between mean shifts were 0.32 V off, where 0.25 was allowed and predicting no change gives 0.44. That supports a large change's direction, and not its size. The other quantities are unchecked. No measured shift was compared for Ag. No measured shift was compared for B.", "limits": "There is no silicon channel, gate metal or fixed charge, and the layer was put at the interface by hand. The potentials have no explicit long-range electrostatics. PET-MAD's energies favour large dipoles more than r²SCAN's do, so it probably exaggerates differences between layers. The slab's free faces can set its gap. The melt's height is fixed by an assumed volume for each oxide, which the added thickness mostly repeats.", "note": "This is one small glass. Its step scatters from glass to glass by 0.6 to 1.2 V, depending on the layer, so only the mean of many is a prediction. A state's shares are as the DFT code divides it among the atoms, and another division would give other shares.", "zero_of_the_shifts": "The blank only adds HfO₂ to HfO₂, which should shift nothing, yet its vacuum step lies 0.26 ± 0.05 V from that of the stack with no layer, for an unknown cause. So the zero of these shifts is unsure by about that much, and those from the blank were mostly more negative than the measured ones.", "threshold_shift_of_all_cells_V": {"mean": -0.613, "standard_error": 0.095, "cells": 127, "mean_from_the_stack_with_no_layer": -0.352}, "r2SCAN": {"vacuum_step_hafnia_less_silica_eV": -1.473, "slab_gap_eV": 3.396, "highest_filled_state_shares": {"O": 0.33, "Si": 0.02, "Hf": 0.0, "B": 0.0, "Ag": 0.65}, "lowest_empty_state_shares": {"O": 0.4, "Si": 0.0, "Hf": 0.6, "B": 0.0, "Ag": 0.0}, "threshold_shift_V": 0.522, "largest_force_left_eV_per_angstrom": 0.858, "dopants": {"Ag": {"effective_coordination_number": 3.22, "oxygen_bond_angstrom": 2.26, "share_of_its_oxygens_on_Si": 0.44, "share_of_its_oxygens_on_Hf": 0.33}, "B": {"effective_coordination_number": 2.98, "oxygen_bond_angstrom": 1.376, "share_of_its_oxygens_on_Si": 0.07, "share_of_its_oxygens_on_Hf": 0.64}}, "Si_O_Si_bridges": 47, "oxygens_on_one_Si": 2, "O_O_bonds": 0}, "structure_from_the_learned_potentials": {"cell_angstrom": [10.5, 10.5, 29.0], "elements": "O O O O Si O O Si O O O Si O O Si O O Si O O O O O O O O O O Si O Si O Si O O Si O Si O O O O Si O Si O O Si O O Si Si Si O O Si O O O O O Si Si O Si Si O Si Si Si O O O O O O O O O O Hf Hf Hf Hf Hf O Hf O O Hf Hf O O O O O O O O Hf O O O Hf Hf O Hf O O Hf Hf O Hf O O Hf O O O O O O Hf O O Hf Hf Hf O O Hf Hf Hf O Hf O O O O O O O O O B O B B O O O O B Ag O O Ag B O B O O", "tags": "010000101011000010001100101101100111011101101010101010001111111000110110212121212221211122121222221122121221111222212111122112112111222211111221111111111111111111", "positions_angstrom": [[1.927, 1.31, 7.874], [8.572, 8.73, 12.392], [3.949, 4.829, 6.103], [0.362, 1.265, 5.753], [1.901, 1.433, 6.241], [4.692, 8.739, 5.619], [7.035, 6.524, 12.523], [2.369, 4.428, 6.233], [0.966, 2.151, 12.611], [0.579, 6.617, 7.677], [0.086, 5.161, 9.809], [5.899, 5.562, 11.855], [9.398, 4.539, 7.454], [5.057, 4.369, 8.304], [8.849, 8.543, 6.299], [2.846, 0.21, 5.727], [0.934, 9.424, 12.312], [0.757, 1.27, 8.991], [10.086, 7.746, 5.578], [2.122, 8.178, 6.098], [9.296, 0.94, 11.832], [9.622, 6.238, 12.116], [7.41, 8.107, 5.666], [7.438, 3.297, 8.679], [5.258, 2.87, 10.374], [5.612, 6.641, 6.913], [4.948, 7.902, 9.73], [2.584, 8.144, 10.723], [5.364, 5.053, 6.873], [1.201, 4.766, 12.29], [4.771, 2.906, 11.935], [6.166, 9.104, 7.737], [8.04, 3.655, 7.202], [3.296, 3.356, 12.353], [9.453, 3.622, 11.68], [9.11, 8.364, 9.434], [9.86, 1.13, 8.186], [10.252, 2.201, 11.555], [4.791, 1.318, 12.296], [0.454, 2.395, 10.086], [2.357, 2.89, 5.68], [8.556, 9.815, 9.945], [8.355, 7.178, 11.829], [6.804, 4.389, 6.392], [1.84, 3.45, 13.005], [1.598, 4.3, 7.689], [4.646, 9.132, 12.059], [5.981, 8.136, 6.429], [6.889, 0.047, 11.883], [1.528, 5.65, 5.478], [5.326, 0.008, 11.496], [9.491, 1.085, 6.599], [6.102, 3.89, 9.438], [8.904, 10.156, 6.147], [3.611, 9.394, 7.925], [0.962, 7.053, 6.16], [5.67, 4.121, 12.606], [0.104, 8.196, 10.002], [8.174, 7.291, 10.226], [1.229, 10.465, 9.87], [6.461, 5.157, 10.38], [8.396, 10.151, 11.511], [4.112, 7.871, 11.129], [8.875, 8.168, 7.873], [4.966, 9.235, 8.816], [0.256, 5.11, 8.192], [4.514, 6.441, 11.806], [10.347, 4.977, 11.414], [3.306, 9.262, 6.325], [1.232, 9.101, 10.803], [5.132, 10.48, 9.869], [8.444, 2.309, 6.379], [2.58, 6.605, 23.46], [2.708, 7.975, 19.455], [2.576, 1.356, 23.463], [2.543, 0.184, 19.829], [6.077, 9.046, 23.518], [5.885, 2.714, 19.443], [4.325, 1.396, 21.508], [4.467, 8.149, 17.56], [9.578, 5.234, 21.988], [4.328, 2.649, 23.092], [0.829, 7.898, 23.09], [9.602, 4.304, 17.787], [7.826, 7.898, 23.09], [9.416, 7.993, 19.519], [0.813, 6.87, 19.374], [9.715, 0.219, 19.922], [7.827, 1.398, 21.508], [0.828, 2.648, 23.091], [0.832, 1.465, 19.424], [2.578, 9.046, 23.522], [1.16, 3.228, 16.925], [0.829, 4.12, 21.702], [0.824, 1.397, 21.506], [2.578, 3.797, 23.52], [9.576, 6.602, 23.46], [7.825, 6.648, 21.506], [2.39, 2.778, 19.559], [2.539, 9.398, 18.025], [6.076, 6.605, 23.46], [9.578, 3.794, 23.514], [6.449, 8.007, 18.992], [2.58, 10.484, 21.993], [9.678, 9.508, 18.211], [6.077, 1.356, 23.463], [6.078, 5.234, 21.989], [6.075, 5.602, 19.869], [9.598, 5.447, 19.822], [7.856, 6.584, 19.439], [4.204, 1.592, 19.34], [7.827, 9.371, 21.702], [6.078, 10.485, 21.993], [9.578, 9.042, 23.514], [6.078, 3.796, 23.517], [7.756, 1.904, 19.421], [4.326, 6.646, 21.503], [6.45, 10.434, 16.035], [5.999, 0.246, 19.816], [0.865, 0.245, 17.814], [4.692, 7.085, 15.422], [4.327, 4.119, 21.703], [4.327, 7.896, 23.09], [9.017, 3.509, 16.078], [4.028, 2.886, 17.683], [7.828, 2.649, 23.091], [6.101, 9.771, 18.0], [5.838, 3.85, 17.547], [4.328, 9.369, 21.704], [2.58, 5.502, 19.862], [2.561, 4.244, 18.181], [4.432, 6.792, 19.316], [9.579, 10.484, 21.991], [0.832, 9.37, 21.704], [2.578, 5.234, 21.99], [7.827, 4.121, 21.701], [2.932, 8.722, 15.964], [0.062, 1.992, 15.207], [4.229, 5.4, 17.92], [8.43, 6.213, 17.422], [7.931, 0.337, 18.146], [9.578, 1.352, 23.463], [0.827, 6.645, 21.506], [6.006, 5.131, 16.008], [9.258, 2.277, 15.546], [6.448, 2.25, 16.568], [7.044, 1.184, 15.993], [8.079, 7.292, 16.62], [8.298, 1.296, 15.37], [7.715, 3.867, 18.462], [7.021, 7.247, 15.731], [8.612, 8.52, 16.797], [5.891, 6.42, 15.721], [7.454, 9.284, 14.383], [1.864, 3.489, 14.646], [0.802, 8.269, 17.88], [1.95, 9.09, 14.082], [4.028, 7.959, 16.226], [4.256, 0.155, 17.909], [1.042, 2.893, 15.593], [9.764, 2.682, 19.03], [0.851, 5.479, 17.917]]}, "structure_after_r2SCAN": {"cell_angstrom": [10.5, 10.5, 29.0], "elements": "O O O O Si O O Si O O O Si O O Si O O Si O O O O O O O O O O Si O Si O Si O O Si O Si O O O O Si O Si O O Si O O Si Si Si O O Si O O O O O Si Si O Si Si O Si Si Si O O O O O O O O O O Hf Hf Hf Hf Hf O Hf O O Hf Hf O O O O O O O O Hf O O O Hf Hf O Hf O O Hf Hf O Hf O O Hf O O O O O O Hf O O Hf Hf Hf O O Hf Hf Hf O Hf O O O O O O O O O B O B B O O O O B Ag O O Ag B O B O O", "tags": "010000101011000010001100101101100111011101101010101010001111111000110110212121212221211122121222221122121221111222212111122112112111222211111221111111111111111111", "positions_angstrom": [[1.927, 1.31, 7.874], [8.537, 8.715, 12.443], [3.949, 4.829, 6.103], [0.362, 1.265, 5.753], [1.901, 1.433, 6.241], [4.692, 8.739, 5.619], [7.026, 6.504, 12.522], [2.369, 4.428, 6.233], [0.96, 2.314, 12.789], [0.579, 6.617, 7.677], [0.029, 5.151, 9.778], [5.884, 5.565, 11.865], [9.398, 4.539, 7.454], [5.057, 4.369, 8.304], [8.849, 8.543, 6.299], [2.846, 0.21, 5.727], [0.536, 9.578, 12.082], [0.757, 1.27, 8.991], [10.086, 7.746, 5.578], [2.122, 8.178, 6.098], [9.313, 1.009, 12.009], [9.607, 6.256, 12.104], [7.41, 8.107, 5.666], [7.438, 3.297, 8.679], [5.276, 2.856, 10.365], [5.612, 6.641, 6.913], [4.851, 7.904, 9.721], [2.571, 8.26, 10.962], [5.364, 5.053, 6.873], [1.266, 4.851, 12.1], [4.791, 2.891, 11.917], [6.166, 9.104, 7.737], [8.04, 3.655, 7.202], [3.298, 3.297, 12.303], [9.469, 3.655, 11.699], [9.162, 8.337, 9.434], [9.86, 1.13, 8.186], [10.284, 2.245, 11.668], [4.894, 1.305, 12.302], [0.503, 2.302, 10.194], [2.357, 2.89, 5.68], [8.797, 9.832, 9.99], [8.327, 7.207, 11.863], [6.804, 4.389, 6.392], [1.891, 3.648, 12.975], [1.598, 4.3, 7.689], [4.822, 9.136, 12.029], [5.981, 8.136, 6.429], [7.037, 0.118, 11.757], [1.528, 5.65, 5.478], [5.453, 0.014, 11.449], [9.491, 1.085, 6.599], [6.104, 3.895, 9.433], [8.904, 10.156, 6.147], [3.611, 9.394, 7.925], [0.962, 7.053, 6.16], [5.644, 4.12, 12.613], [0.182, 8.069, 9.898], [8.164, 7.337, 10.246], [1.276, 10.397, 9.73], [6.437, 5.157, 10.389], [8.601, 10.117, 11.569], [4.126, 7.908, 11.179], [8.875, 8.168, 7.873], [4.966, 9.235, 8.816], [0.256, 5.11, 8.192], [4.502, 6.457, 11.828], [10.325, 5.017, 11.375], [3.306, 9.262, 6.325], [1.167, 9.1, 10.707], [5.188, 10.488, 9.84], [8.444, 2.309, 6.379], [2.292, 8.678, 22.803], [2.458, 10.024, 18.682], [2.288, 3.428, 22.806], [2.223, 2.25, 19.167], [5.79, 11.118, 22.862], [5.508, 4.875, 18.997], [4.037, 3.468, 20.852], [4.594, 10.085, 16.841], [9.29, 7.307, 21.331], [4.04, 4.721, 22.436], [0.541, 9.97, 22.433], [9.271, 6.327, 17.237], [7.539, 9.971, 22.433], [9.144, 10.063, 18.958], [0.527, 8.881, 18.704], [9.538, 2.214, 19.279], [7.539, 3.471, 20.851], [0.54, 4.72, 22.434], [0.548, 3.564, 18.737], [2.29, 11.118, 22.865], [0.845, 4.945, 16.58], [0.542, 6.192, 21.045], [0.536, 3.469, 20.85], [2.29, 5.869, 22.863], [9.289, 8.675, 22.804], [7.537, 8.72, 20.849], [2.134, 4.836, 19.015], [2.174, 11.481, 17.352], [5.788, 8.677, 22.803], [9.29, 5.866, 22.857], [6.057, 10.133, 18.732], [2.292, 12.557, 21.336], [9.34, 11.558, 17.641], [5.79, 3.428, 22.806], [5.79, 7.307, 21.332], [5.797, 7.624, 19.142], [9.32, 7.539, 19.17], [7.57, 8.748, 18.815], [3.928, 3.624, 18.701], [7.54, 11.443, 21.046], [5.79, 12.557, 21.336], [9.29, 11.115, 22.857], [5.79, 5.869, 22.86], [7.341, 4.001, 18.76], [4.038, 8.718, 20.846], [6.041, 12.6, 15.479], [5.738, 2.39, 19.142], [0.551, 2.265, 17.151], [4.418, 8.967, 14.76], [4.04, 6.191, 21.046], [4.04, 9.969, 22.433], [8.768, 5.599, 15.484], [3.756, 4.955, 17.107], [7.54, 4.721, 22.434], [5.86, 11.768, 17.394], [5.512, 6.044, 17.149], [4.04, 11.441, 21.047], [2.212, 7.564, 19.231], [2.264, 6.274, 17.619], [4.229, 8.936, 18.683], [9.292, 12.556, 21.334], [0.544, 11.443, 21.047], [2.29, 7.306, 21.333], [7.539, 6.193, 21.044], [2.712, 10.523, 15.52], [-0.392, 3.779, 14.873], [3.887, 7.499, 17.326], [8.103, 8.242, 16.81], [7.695, 2.358, 17.561], [9.29, 3.424, 22.806], [0.539, 8.718, 20.849], [5.737, 7.057, 15.426], [8.859, 4.334, 15.031], [6.256, 4.273, 16.442], [6.663, 3.326, 15.546], [7.616, 9.279, 16.052], [7.798, 3.498, 14.753], [7.418, 5.982, 17.948], [6.768, 9.147, 14.984], [7.818, 10.555, 16.527], [5.629, 8.318, 15.031], [7.151, 11.502, 13.918], [1.95, 4.096, 14.559], [0.43, 10.279, 17.215], [1.579, 10.103, 13.755], [3.897, 9.85, 15.652], [3.953, 2.095, 17.312], [0.804, 4.278, 15.365], [9.394, 4.712, 18.496], [0.554, 7.452, 17.241]]}, "run_times": ["melt and quench of 2 cells with the learned potential PET-MAD, 64 runs (162 atoms): 2,825 to 5,617 s each on 4 vCPUs (AMD EPYC, Intel Xeon).", "r²SCAN relaxation, 127 runs (162 atoms): 125 to 1,172 s each on 16 vCPUs (AMD EPYC, Intel Xeon).", "HSE06 single point, 4 runs (162 atoms): 470 to 717 s each on 16 vCPUs (AMD EPYC, Intel Xeon)."]}